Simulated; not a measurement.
{"formula": "ZrCr2", "space_group": "Cmcm", "property": "orbital make-up of the electronic states", "method": {"name": "r²SCAN, with Löwdin's projections of the states", "program": "our DFT code", "known_error": "In our tests on 61 crystals, our DFT code and VASP agreed within 0.05 eV on a centre and 1 point on a share nine times in ten, but another choice of orbitals often changes a share by 10 to 60% of itself, and typically moves a centre by 0.1 eV, or by 0.3 for an early metal's d and 0.7 for a metal's p."}, "notes": ["Our DFT code projects the states on free atoms' orbitals, made orthogonal by Löwdin's method, and our own script averages over energy, so counts and shares are approximate.", "A shell's centre is the mean energy of the middle 80% of its filled states, over all its element's atoms, and its marks are the means around their 10% and 90% points. Its count includes its share of the bonds, so a formally empty shell has one too.", "Energies are from the Fermi level, and states are counted down to −17 eV. A shell may have gaps between its marks, so its centre is a mean and needn't be a level. Weight in a distant band can pull a mark far out, and the centre too.", "Densities of states are of both spins, and are converged to about 5%, except beside narrow peaks and in dips. Those at the Fermi level are averaged over about 0.1 eV, so beside a steep edge they take in its tail.", "The rest of the states lies in shells that aren't named, such as most elements' outer s, or in no orbital, as between the atoms. Most metals' empty p shells aren't projected on, so their neighbours' counts and shares take in part of that weight.", "The remaining notes are on the crystal's structure and ground state.", "r²SCAN puts the magnetic metals Cr, Fe and Co too low in energy beside many of their compounds, so one that has been made can seem unstable, most of all where that element is among its competing phases.", "r²SCAN can give a metal moments that are too large, or that the real one lacks, and can choose the wrong order.", "r²SCAN's large moments on Cr made several metals' volumes over 5% too large in our tests."], "caution": "The crystal's structure or ground state is in some doubt; see the notes after the results.", "values": {"filled_shells": {"Zr 4d": {"electrons_per_atom": 3.1, "centre_eV": -1.6, "lower_mark_eV": -3.4, "upper_mark_eV": -0.3}, "Cr 3d": {"electrons_per_atom": 5.0, "centre_eV": -1.8, "lower_mark_eV": -3.1, "upper_mark_eV": -0.5}}, "states_at_the_fermi_level_per_eV_per_atom": 0.75, "mean_states_per_eV_per_atom_in_ranges_from_the_fermi_level": {"−1.5 to 0 eV": 1.28, "−0.3 to 0 eV": 1.11, "0 to 0.3 eV": 0.68, "0 to 1.5 eV": 0.89}, "shares_at_the_fermi_level_percent": {"Cr 3d": 55, "Zr 4d": 31, "the rest": 14}, "states_at_the_fermi_level_per_eV_per_atom_of_its_element": {"Zr 4d": 0.7, "Cr 3d": 0.62}}, "structure": {"cell": {"a": 5.386, "b": 8.686, "c": 17.063}, "sites": [["Zr", "8f", 0, 0.1458, 0.1559], ["Zr", "8f", 0, 0.4851, 0.0934], ["Cr", "4a", 0, 0, 0], ["Cr", "4c", 0, 0.6316, 0.25], ["Cr", "8d", 0.25, 0.25, 0], ["Cr", "8f", 0, 0.1862, 0.6245], ["Cr", "8g", 0.2488, 0.8899, 0.25]], "relaxed_in": "r²SCAN", "starting_structure": "a calculated one from the Materials Project"}, "ground_state": {"method": "r²SCAN", "program": "our DFT code", "energy_above_hull_meV_per_atom": 127, "magnetic_order": "ferrimagnetic"}, "notes_on_the_results": {"notes": ["Within 1.5 eV of the Fermi level the density of states, per eV and atom and averaged over about 0.1 eV, is highest (1.56) at −0.90 eV. Within 1.5 eV of the Fermi level it is lowest (0.66) at +0.10 eV.", "The remaining notes are on the crystal's structure and ground state.", "The crystal's relaxation began in space group P6_3/mmc with 24 atoms in the primitive cell, and didn't keep that symmetry.", "Another structure of this formula, one from the Materials Project in space group I4_1/amd, lies 8 meV per atom below the crystal.", "A non-collinear magnetic order, of which none was calculated, is likely to be lower."]}, "run_times": {"this_property": ["Our DFT code, r²SCAN single point with density of states (24 atoms, 192 k-points, 784-point k-mesh for the density of states, spin-polarised): 3.8 min on 16 vCPUs (AMD EPYC)."]}}